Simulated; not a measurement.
{"formula": "Cs2RbAg3P2", "space_group": "R-3m", "property": "electric field gradients and quadrupole couplings", "method": {"name": "r²SCAN+rVV10", "program": "dft", "known_error": "In our tests on 74 crystals, 83 quadrupole couplings of various elements lay typically 10% from the measured ones, and within 25% four times in five, though small ones can be far off."}, "notes": ["The gradients are for atoms at rest. Vzz is the tensor's principal value of largest size. A coupling is the size of eQVzz/h, for the isotope's tabulated quadrupole moment Q (Stone, IAEA, INDC(NDS)-0833, 2021).", "The remaining notes are on the crystal's structure and ground state.", "The gap in r²SCAN+rVV10 is typically 20 to 30% too narrow, by our tests."], "values": {"sites": {"Cs": {"Vzz_1e21_V_per_m2": 2.72, "asymmetry": 0.0, "isotope": "133Cs", "quadrupole_coupling_size_MHz": 0.225, "highest_NQR_line_MHz": 0.048}, "Rb": {"Vzz_1e21_V_per_m2": -3.16, "asymmetry": 0.0, "Vzz_axis": "along c", "isotope": "87Rb", "quadrupole_coupling_size_MHz": 10.2, "highest_NQR_line_MHz": 5.09}, "Ag": {"Vzz_1e21_V_per_m2": -22.8, "asymmetry": 0.15}, "P": {"Vzz_1e21_V_per_m2": 0.57, "asymmetry": 0.0}}}, "structure": {"cell": {"a": 6.269, "c": 21.303}, "sites": [["Cs", "6c", 0, 0, 0.4071], ["Rb", "3a", 0, 0, 0], ["Ag", "9d", 0.5, 0, 0.5], ["P", "6c", 0, 0, 0.2437]], "relaxed_in": "r²SCAN+rVV10", "starting_structure": "a calculated one, made by putting other elements into a structure from the Materials Project or the Crystallography Open Database and relaxing it with the learned potential PET-OMat"}, "ground_state": {"method": "r²SCAN+rVV10", "program": "dft", "energy_above_hull_meV_per_atom": 33, "magnetic_order": "none"}, "run_times": {"this_property": ["r²SCAN+rVV10 single point with electric field gradients (8 atoms, 196 k-points): 29 s on 4 vCPUs (Intel Xeon)."]}}